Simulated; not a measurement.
{"formula": "VPd3", "space_group": "Pm-3m", "property": "optical response and colour of a metal", "method": {"name": "r²SCAN", "program": "dft", "known_error": "In our tests on 21 metals, its reflectance near 633 nm missed the measured one by 4 percentage points in the median, but by 19 to 28 in copper, TiN and AuAl₂, and in an earlier test by 38 in VN."}, "notes": ["The spectrum is that of independent particles, without local fields or spin–orbit coupling. The free electrons' damping isn't calculated, but taken as 0.1 eV. The transitions between bands are smeared by 0.1 eV, and their lifetimes, which would smooth peaks and dips, are left out.", "A reflectance is a flat surface's at normal incidence, and the colour is that of its mirror reflection in daylight. They and ε are means over polarisations. The film is free-standing and has that mean ε, and the sunlight is AM1.5G. The sphere is far smaller than the wavelength, and a value for a range is a mean over photon energy. The dip is the lowest clear local minimum from 390 to 750 nm, and its place is only rough.", "These are the figures of the magnetic order that is given, and can change much with that order. The plasma energy and colour can be far off if the moments are false.", "The lowest plasmon is taken as the first energy at which ε₁ rises through zero with an ε₂ under 2, or under 5 if that zero is sharp. The strongest peak of energy loss can lie far higher. Over 8 eV ε₁ often grazes zero, so the plasmon can be many eV wide, and another zero could have counted. Its energy hasn't been tested against measurement.", "The remaining notes are on the crystal's structure and ground state.", "r²SCAN can give a metal moments that are too large, or that the real one lacks, and can choose the wrong order."], "values": {"unscreened_plasma_energy_of_free_electrons_eV": 3.74, "lowest_plasmon_eV": 8.59, "interband_onset_eV": null, "reflectance_percent": {"450 nm": 56, "550 nm": 59, "633 nm": 61, "650 nm": 61}, "permittivity_at_633_nm": {"ε1": -3.0, "ε2": 28}, "dip_in_reflectance": {"wavelength_nm": 440, "reflectance_percent": 55}, "interband_ε2": {"0.5 eV": 114, "0.75 eV": 54, "1 eV": 45, "1.25 eV": 40, "1.5 eV": 33, "2 eV": 27, "3 eV": 21, "5 eV": 5.4}, "plasmonic_quality_−ε1/ε2_at_633_nm": 0.11, "colour_CIELAB": {"L*": 82, "a*": -2, "b*": 3, "C*": 3}, "sunlight_absorbed_by_an_opaque_piece_percent": 36, "daylight_through_a_10_nm_film_percent": 16, "absorption_of_a_small_sphere_in_water_um2_per_um3": {"400 to 700 nm": 12, "700 to 1350 nm": 4.0}, "mean_interband_ε2_from_800_to_2500_nm": 50}, "structure": {"cell": {"a": 3.879}, "sites": [["V", "1a", 0, 0, 0], ["Pd", "3c", 0, 0.5, 0.5]], "relaxed_in": "r²SCAN", "starting_structure": "a calculated one from the Materials Project"}, "ground_state": {"method": "r²SCAN", "program": "dft", "energy_above_hull_meV_per_atom": 0, "magnetic_order": "antiferromagnetic"}, "notes_on_the_results": {"notes": ["With the transitions between bands, the lowest plasmon lies at 8.59 eV, where the mean ε₁ rises through zero and ε₂, with the free electrons' part, is 1.8.", "The mean ε₂ of the transitions between bands is already over 1 at 0.3 eV, the lowest energy that is looked at, so no onset is given. A clear window, in which it stays under 1 just above the plasmon, is looked for only where the plasmon lies under 5 eV.", "The absorption of a small sphere of it in water has no strong, clear peak between 0.5 and 5 eV, but rises to 95 μm² per μm³ by 5 eV. The sphere's plasmon needs ε₁ near −3.5 and a small ε₂."]}, "run_times": {"this_property": ["r²SCAN single point with independent-particle optics (8 atoms, 9×9×9 k-mesh, 77 empty bands, spin-polarised): 25 min on 4 vCPUs (Intel Xeon)."]}}